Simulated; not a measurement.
{"material": "amorphous Sc₁O₀.₉₁N₀.₃₉ on GaN", "family": "amorphous insulators on GaN and silicon carbide", "design": {"channel": "GaN", "host": "Sc", "guest": null, "share": 0.1, "nitrogen": 0.3}, "what": "one cell of amorphous Sc₁O₀.₉₁N₀.₃₉", "formula": "Sc46N18O42", "method": "Quenched from the melt with the learned potential PET-MAD, which also gave the vibrations, and relaxed with its cell in r²SCAN (our DFT code). The gap with vibrations is from one snapshot, so its difference from the gap at rest is noisy. A gap is at Γ. It passes over one filled level for every 20 anions, and up to as many empty ones that are spread over fewer than ten atoms. Our DFT code is version 0.2.0, and VASP is version 6.6.1, in our patched build r10. PET-MAD gives forces in two ways, as the gradient of its energy and by a quicker direct prediction, which needn't agree with it. This cell was quenched with the gradient, and the glasses in the method's own check against measurements with the direct forces. The optical permittivity is from r²SCAN in VASP.", "check_against_measurements": {"summary": "Barriers for holes were compared with 18 photoemission values from three groups, mostly of simple oxides on GaN. A change of insulator within one group's values was 0.63 eV off, against 1.03 eV for predicting no change, but among the metal oxides alone it was hardly better than predicting no change. Barriers for electrons failed the same check (1.6 eV off, no better than no change), and oxynitrides, the interface's own dipole and the other properties are unchecked.", "properties": {"barrier for holes": {"bar": "missed, with an error in a change of 0.63 eV, where 0.5 was allowed and predicting no change gives 1.03", "least_change_taken_as_resolved": "0.65 eV"}}, "failed": {"barrier for electrons": "an error in a change of 1.63 eV, against a bar of 0.50 and 1.60 for predicting no change"}}, "known_limit": "Against 12 measured cases on GaN and SiC, ten of this method's conduction edges were within about 0.8 eV, as often high as low. MgO's was about 3 eV too low, and that of an oxide of Al and Ti 1.5 eV too high. So a change in the barrier for electrons between insulators was no better than predicting none.", "caveats": ["By our own rule, a cell is partly crystallised if its cations' strongest Bragg peak is over half a perfect crystal's. Glassy ones have 0.15 to 0.4 of it, and some lie between.", "The hybrid's gaps of these glasses can miss those of real films by about 2 eV either way. Silica's is 9.9 eV against a measured 8.9 (Afanas'ev and Stesmans, 2000), and MgO's barriers on GaN are 2.3 eV for holes and 0.1 for electrons, against a measured 1.2 and 2.8 (Supardan and colleagues, 2019)."], "quench_ps": 14.4, "partly_crystallised": false, "density_g_cm3": 3.667, "optical_permittivity_zz": 5.165, "gap_ev": {"r2scan": 2.995, "hse06": 3.878, "dielectric_dependent_pbe0": 4.166, "dielectric_dependent_pbe0_with_vibrations": 4.028}, "cations": {"Sc": {"anions_around": 5.5, "median_bond_angstrom": 2.121}}, "largest_force_left_ev_angstrom": 0.06, "structure_from_learned_potential": {"lattice_angstrom": [[11.074, 0.0, 0.0], [0.0, 11.074, 0.0], [0.0, 0.0, 11.074]], "sites_fractional": [["O", 0.6404, 0.4887, 0.5369], ["Sc", 0.5738, 0.5417, 0.707], ["Sc", 0.9013, 0.8081, 0.0893], ["Sc", 0.9998, 0.5381, 0.5974], ["Sc", 0.4344, 0.5452, 0.2006], ["Sc", 0.3364, 0.6485, 0.8922], ["O", 0.8833, 0.663, 0.53], ["O", 0.4638, 0.6386, 0.5611], ["O", 0.5633, 0.6534, 0.1604], ["N", 0.9774, 0.6452, 0.7574], ["O", 0.7611, 0.3483, 0.404], ["O", 0.514, 0.9052, 0.62], ["Sc", 0.9421, 0.3117, 0.4273], ["Sc", 0.231, 0.3683, 0.0893], ["N", 0.8943, 0.3776, 0.6034], ["Sc", 0.4407, 0.2505, 0.2275], ["Sc", 0.1109, 0.0393, 0.0101], ["Sc", 0.7777, 0.5444, 0.4259], ["Sc", 0.3674, 0.9041, 0.0208], ["Sc", 0.196, 0.1555, 0.762], ["O", 0.7273, 0.9111, 0.8293], ["O", 0.6659, 0.7029, 0.7073], ["O", 0.1887, 0.5418, 0.5724], ["N", 0.2723, 0.022, 0.9057], ["N", 0.1617, 0.6856, 0.9344], ["Sc", 0.4592, 0.4001, 0.9162], ["Sc", 0.0052, 0.5543, 0.9142], ["N", 0.0079, 0.491, 0.3855], ["O", 0.3966, 0.525, 0.7798], ["Sc", 0.2787, 0.4151, 0.6867], ["N", 0.6072, 0.3555, 0.7349], ["O", 0.0301, 0.7291, 0.2117], ["Sc", 0.8509, 0.8101, 0.4147], ["O", 0.0719, 0.0988, 0.6295], ["O", 0.7808, 0.3781, 0.0633], ["Sc", 0.7156, 0.3197, 0.5839], ["N", 0.4374, 0.1219, 0.3565], ["Sc", 0.6044, 0.0729, 0.3921], ["Sc", 0.9613, 0.2639, 0.7309], ["N", 0.6307, 0.5454, 0.9075], ["O", 0.5415, 0.8967, 0.3525], ["Sc", 0.72, 0.3769, 0.8861], ["N", 0.2383, 0.8205, 0.6776], ["Sc", 0.1189, 0.1822, 0.2653], ["Sc", 0.8411, 0.7613, 0.6834], ["O", 0.3896, 0.2823, 0.0526], ["O", 0.1216, 0.2723, 0.4343], ["O", 0.8167, 0.8923, 0.2425], ["N", 0.7613, 0.8992, 0.5514], ["Sc", 0.6566, 0.1132, 0.0515], ["Sc", 0.5984, 0.7787, 0.5239], ["O", 0.5125, 0.0751, 0.7857], ["O", 0.1287, 0.3277, 0.7271], ["O", 0.8823, 0.1215, 0.419], ["O", 0.7867, 0.5247, 0.2405], ["O", 0.9326, 0.2588, 0.2265], ["Sc", 0.6434, 0.7975, 0.2364], ["Sc", 0.4743, 0.4768, 0.4547], ["O", 0.9178, 0.3726, 0.8782], ["Sc", 0.9651, 0.5461, 0.2154], ["Sc", 0.3812, 0.9351, 0.7338], ["O", 0.0323, 0.0187, 0.1868], ["O", 0.0306, 0.1353, 0.8731], ["O", 0.0151, 0.8962, 0.4572], ["Sc", 0.9146, 0.0231, 0.5689], ["N", 0.2675, 0.8504, 0.1644], ["O", 0.9573, 0.9006, 0.7204], ["O", 0.7204, 0.7775, 0.0481], ["O", 0.9942, 0.8983, 0.9612], ["O", 0.1204, 0.2181, 0.0756], ["O", 0.0851, 0.4875, 0.0912], ["Sc", 0.6321, 0.7625, 0.8841], ["Sc", 0.7164, 0.5807, 0.072], ["Sc", 0.9394, 0.2674, 0.0347], ["Sc", 0.363, 0.9461, 0.3196], ["O", 0.3105, 0.0803, 0.6239], ["N", 0.3771, 0.3472, 0.5437], ["O", 0.4945, 0.0243, 0.0602], ["Sc", 0.6562, 0.0092, 0.6808], ["N", 0.3402, 0.5361, 0.0434], ["N", 0.2044, 0.0456, 0.3662], ["O", 0.4491, 0.8001, 0.8879], ["O", 0.2623, 0.8271, 0.4249], ["N", 0.6981, 0.7075, 0.3815], ["Sc", 0.2954, 0.187, 0.4593], ["Sc", 0.4781, 0.2279, 0.6745], ["Sc", 0.8583, 0.0815, 0.2452], ["Sc", 0.2921, 0.6957, 0.5422], ["N", 0.3531, 0.2773, 0.8089], ["O", 0.8236, 0.1231, 0.7127], ["O", 0.6183, 0.1552, 0.5601], ["O", 0.8952, 0.628, 0.0377], ["N", 0.6756, 0.1525, 0.2294], ["O", 0.5944, 0.2548, 0.9619], ["Sc", 0.188, 0.6747, 0.1103], ["Sc", 0.1152, 0.8912, 0.2924], ["N", 0.2693, 0.3215, 0.2618], ["O", 0.838, 0.1073, 0.0233], ["Sc", 0.1741, 0.9555, 0.5448], ["Sc", 0.722, 0.3393, 0.2333], ["Sc", 0.4193, 0.147, 0.9286], ["Sc", 0.0907, 0.7938, 0.7973], ["Sc", 0.885, 0.01, 0.8539], ["Sc", 0.1906, 0.4415, 0.399], ["O", 0.3376, 0.5648, 0.3564], ["O", 0.5367, 0.405, 0.2724]]}, "structure_after_r2scan": {"lattice_angstrom": [[11.222, -0.095, 0.026], [-0.095, 10.825, -0.015], [0.026, -0.015, 11.154]], "sites_fractional": [["O", 0.6412, 0.4846, 0.5369], ["Sc", 0.5728, 0.5394, 0.7042], ["Sc", 0.9007, 0.8092, 0.0911], ["Sc", 0.0029, 0.5419, 0.5946], ["Sc", 0.4312, 0.5444, 0.2002], ["Sc", 0.3318, 0.6523, 0.8875], ["O", 0.8828, 0.6644, 0.5307], ["O", 0.4661, 0.637, 0.5594], ["O", 0.5642, 0.6507, 0.1632], ["N", 0.9754, 0.6449, 0.7562], ["O", 0.7624, 0.3447, 0.4052], ["O", 0.515, 0.9055, 0.6209], ["Sc", 0.9434, 0.3111, 0.4242], ["Sc", 0.2301, 0.3691, 0.0876], ["N", 0.8988, 0.3778, 0.601], ["Sc", 0.4403, 0.2471, 0.221], ["Sc", 0.1103, 0.0372, 0.011], ["Sc", 0.7792, 0.5433, 0.428], ["Sc", 0.3659, 0.9044, 0.0214], ["Sc", 0.1965, 0.1563, 0.7644], ["O", 0.728, 0.9114, 0.8302], ["O", 0.6647, 0.7023, 0.7089], ["O", 0.1899, 0.5414, 0.5695], ["N", 0.2713, 0.021, 0.9059], ["N", 0.1587, 0.6846, 0.9299], ["Sc", 0.4605, 0.4059, 0.9159], ["Sc", 0.0018, 0.5525, 0.9132], ["N", 0.0105, 0.4943, 0.3834], ["O", 0.3982, 0.5284, 0.7788], ["Sc", 0.2814, 0.417, 0.6856], ["N", 0.6098, 0.353, 0.7368], ["O", 0.0283, 0.7278, 0.2081], ["Sc", 0.851, 0.8126, 0.4169], ["O", 0.0748, 0.1011, 0.6307], ["O", 0.7786, 0.3766, 0.0649], ["Sc", 0.7201, 0.3168, 0.5865], ["N", 0.4376, 0.1226, 0.3561], ["Sc", 0.6012, 0.0728, 0.393], ["Sc", 0.9652, 0.2666, 0.7318], ["N", 0.6286, 0.545, 0.9107], ["O", 0.539, 0.893, 0.3551], ["Sc", 0.7186, 0.3749, 0.888], ["N", 0.2385, 0.8188, 0.6773], ["Sc", 0.1207, 0.1816, 0.2655], ["Sc", 0.8394, 0.7609, 0.6853], ["O", 0.3881, 0.2891, 0.049], ["O", 0.1226, 0.2737, 0.4322], ["O", 0.816, 0.8907, 0.2452], ["N", 0.762, 0.9006, 0.5542], ["Sc", 0.656, 0.1098, 0.053], ["Sc", 0.5997, 0.7778, 0.5256], ["O", 0.513, 0.0752, 0.7868], ["O", 0.1312, 0.3332, 0.735], ["O", 0.8867, 0.1196, 0.4174], ["O", 0.7873, 0.5263, 0.2424], ["O", 0.9327, 0.2629, 0.2258], ["Sc", 0.645, 0.7971, 0.2402], ["Sc", 0.4781, 0.4766, 0.4514], ["O", 0.9142, 0.3721, 0.8792], ["Sc", 0.9635, 0.5419, 0.213], ["Sc", 0.3828, 0.9349, 0.733], ["O", 0.0313, 0.0147, 0.1874], ["O", 0.0314, 0.1351, 0.8738], ["O", 0.0162, 0.896, 0.4593], ["Sc", 0.9171, 0.026, 0.5708], ["N", 0.2644, 0.8512, 0.1635], ["O", 0.9564, 0.9025, 0.7203], ["O", 0.7204, 0.779, 0.0491], ["O", 0.9931, 0.8955, 0.9591], ["O", 0.1187, 0.2174, 0.0766], ["O", 0.0823, 0.4847, 0.0868], ["Sc", 0.63, 0.76, 0.886], ["Sc", 0.7157, 0.58, 0.0746], ["Sc", 0.9385, 0.2682, 0.0361], ["Sc", 0.3617, 0.942, 0.317], ["O", 0.3113, 0.0813, 0.6235], ["N", 0.3805, 0.3488, 0.5443], ["O", 0.4878, 0.03, 0.0664], ["Sc", 0.6578, 0.0108, 0.6826], ["N", 0.3362, 0.5436, 0.0424], ["N", 0.206, 0.0455, 0.3638], ["O", 0.4487, 0.8018, 0.8878], ["O", 0.2587, 0.8254, 0.4243], ["N", 0.6982, 0.7061, 0.3846], ["Sc", 0.297, 0.1894, 0.4571], ["Sc", 0.4771, 0.2262, 0.6717], ["Sc", 0.8584, 0.0816, 0.2452], ["Sc", 0.2962, 0.695, 0.5405], ["N", 0.355, 0.278, 0.8064], ["O", 0.8259, 0.1265, 0.7125], ["O", 0.6185, 0.1546, 0.5605], ["O", 0.8931, 0.6263, 0.0367], ["N", 0.6756, 0.1477, 0.2299], ["O", 0.5922, 0.2534, 0.965], ["Sc", 0.1841, 0.6721, 0.1047], ["Sc", 0.1142, 0.8867, 0.2938], ["N", 0.2721, 0.323, 0.2589], ["O", 0.8376, 0.1052, 0.0252], ["Sc", 0.1741, 0.9545, 0.5453], ["Sc", 0.719, 0.3392, 0.2361], ["Sc", 0.4208, 0.1486, 0.9274], ["Sc", 0.0893, 0.7964, 0.7968], ["Sc", 0.8852, 0.0102, 0.8547], ["Sc", 0.1908, 0.4461, 0.3973], ["O", 0.3413, 0.5665, 0.3573], ["O", 0.5368, 0.4031, 0.2699]]}, "run_times": ["r²SCAN and HSE06 on the channel's crystal in our DFT code (4 atoms): 11 s on 16 vCPUs (Intel Xeon).", "melt and quench of the insulator on the channel with PET-MAD, 10 runs (291 atoms): 868 to 1,673 s each on 16 vCPUs (AMD EPYC, Intel Xeon).", "r²SCAN relaxation of the stack in our DFT code, 10 runs (381 atoms): 395 to 1,071 s each on 16 vCPUs (AMD EPYC).", "melt, quench and vibrations of the glass with PET-MAD, on its energy's gradient, 6 runs (106 atoms): 2,979 to 3,150 s each on 4 vCPUs (AMD EPYC).", "r²SCAN relaxation of the glass in our DFT code, 6 runs (106 atoms): 64 to 254 s each on 16 vCPUs (AMD EPYC, Intel Xeon).", "levels of the glass in our DFT code, once with HSE06 and twice with dielectric-dependent PBE0, 6 runs (106 atoms): 307 to 524 s each on 16 vCPUs (AMD EPYC, Intel Xeon)."]}